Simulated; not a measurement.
{"formula": "AgCu3F7", "space_group": "C2/m", "property": "relaxed structure and formation energy", "method": {"name": "r²SCAN+U (U = 3 eV on Cu)", "program": "dft", "known_error": "On oxides, oxysalts and halides of mono- and divalent Cu in our tests, each left out of the fit of its elements' energies, it missed measured formation enthalpies by 0.02 eV per atom on average. Its competing phases and elements may have used any of our builds. Put on one zero, their energies agreed within 0.13 meV per atom in nine of ten, but about one magnetic run in fifty ended in another state."}, "notes": ["DFT took every step of the relaxation. No distortion of lower symmetry was looked for, except any that an order of spins or orbitals brings, so the crystal may be unstable against one.", "The hull is built from a list of measured and predicted phases of these elements, in the same method. Most of those were relaxed by a learned potential and then loosely by DFT, which in a few left the potential's cell as it was.", "The energies of the metals with a U, and of O₂, F₂ and Cl₂, each have a shift that is fitted to measured formation enthalpies.", "A label such as Cu1 counts that element's sites, in the structure's order.", "The formation energy is relative to fcc Ag, Cu's fitted energy and F₂'s fitted energy.", "Our list of phases has no other structure of this formula, so none was compared.", "Its gap is called direct or indirect in the zone of the magnetic cell, which is twice as large as the crystal's primitive cell and folds its bands.", "In our tests on five chlorides and bromides, the gap in r²SCAN with a U was up to 1.5 eV too narrow. We have tested no fluoride, whose gap may be several eV too narrow.", "r²SCAN+U can choose the wrong magnetic order, or give one to a crystal that really has none.", "Where Cu is beyond divalent, the gap and the moments can be false: r²SCAN with a U gave both to LaCuO₃, whose films are paramagnetic metals (Wang et al., arXiv:2504.07369, 2025)."], "caution": "Some of these results are doubtful; see the notes after them.", "values": {"formation_energy_eV_per_atom": -1.682, "energy_above_hull_meV_per_atom": 73, "band_gap_eV": 1.47, "gap_is_direct": false, "least_direct_gap_eV": 1.49, "density_g_per_cm3": 5.3, "volume_Å3_per_atom": 12.29, "magnetic_order": "antiferromagnetic", "kind_of_order_is_decided_in_this_method": true, "net_moment_μB_per_formula_unit": 0.0, "dimensions_of_bonding": 3, "is_polar": false, "nearest_neighbours_Å": {"Cu–F": 1.91, "Ag–F": 2.41}, "neighbours": {"Ag": "8 F (2 at 2.41, 4 at 2.51 and 2 at 2.73 Å)", "Cu1": "6 F (4 at 1.94 and 2 at 2.24 Å) [CuF₆ octahedron, uneven bonds, angles 76 to 104°]", "Cu2": "7 F (5 at 1.91 to 2.08 and 2 at 2.72 Å)", "F1": "2 Cu at 1.98 Å (180° apart) and 2 Ag at 2.73 Å", "F2": "3 Cu (2 at 2.08 and 1 at 2.24 Å) and 1 Ag at 2.41 Å", "F3": "3 Cu (1 at 1.91, 1 at 1.94 and 1 at 2.72 Å, the nearest two 110° apart) and 1 Ag at 2.51 Å"}, "shortest_distances_of_other_pairs_Å": {"Cu–Cu": 3.14, "Ag–Cu": 3.37}, "lowest_mixture_of_other_formulas": [{"formula": "CuF2", "space_group": "P2_1/c", "share_of_atoms": 0.545, "formation_energy_eV_per_atom": -1.878, "structure_is_from": "the Materials Project"}, {"formula": "AgCuF3", "space_group": "P-1", "share_of_atoms": 0.455, "formation_energy_eV_per_atom": -1.607, "structure_is_from": "the Materials Project"}], "energy_above_that_mixture_meV_per_atom": 73}, "structure": {"cell": {"a": 7.627, "b": 7.11, "c": 5.456, "beta": 113.99}, "sites": [["Ag", "2a", 0, 0, 0], ["Cu", "2b", 0, 0.5, 0], ["Cu", "4h", 0, 0.2789, 0.5], ["F", "2c", 0, 0, 0.5], ["F", "4i", 0.341, 0, 0.2663], ["F", "8j", 0.1193, 0.3, 0.2547]], "relaxed_in": "r²SCAN+U (U = 3 eV on Cu)", "before_relaxation": {"source": "a calculated one from the Alexandria database", "space_group": "C2/m", "cell": {"a": 8.302, "b": 7.105, "c": 5.805, "beta": 120.31}, "sites": [["Ag", "2a", 0, 0, 0], ["Cu", "2b", 0, 0.5, 0], ["Cu", "4h", 0, 0.2814, 0.5], ["F", "2c", 0, 0, 0.5], ["F", "4i", 0.3274, 0, 0.2538], ["F", "8j", 0.0966, 0.2972, 0.2592]]}}, "notes_on_the_results": {"notes": ["Through its 8 F, Ag shares edges with 10 Cu, and corners with 2 Ag and 2 Cu. Through its 6 F, Cu1 shares edges with 2 Ag and 4 Cu, and corners with 2 Ag and 4 Cu (Cu–F–Cu 127°). Through its 7 F, Cu2 shares edges with 4 Ag and 5 Cu, and corners with 3 Cu.", "Occupations of the d shells' natural orbitals, out of 1 for each spin, with U = 3 eV on Cu: Cu1, majority 1.00 × 2, 0.99 × 3 and minority 1.00 × 3, 0.99, 0.21; Cu2, majority 1.00 × 2, 0.99 × 3 and minority 1.00 × 3, 0.99, 0.21.", "The electrons with a U may settle in several states, and this is the lowest that a search found in this cell."]}, "run_times": {"relaxation_and_ground_state": ["The learned potential PET-MAD, first guess at the structure, which DFT may not use (11 atoms): 16 s on 4 vCPUs (Intel Xeon).", "r²SCAN+U single point, 30 runs: from 9 s (11 atoms, 75 k-points, light settings) to 40 s (22 atoms, 24 k-points, spin-polarised, light settings) on 4 vCPUs (AMD EPYC), summing to 11 min.", "r²SCAN+U single point, 29 runs (spin-polarised): from 9 s (11 atoms, 294 k-points) to 52 s (22 atoms, 144 k-points) on 16 vCPUs, summing to 8.6 min.", "r²SCAN+U search for the lowest filling of the orbitals, 4 runs (spin-polarised, light settings): from 20 s (22 atoms, 12 k-points) to 30 s (11 atoms, 3×3×3 k-mesh) on 4 vCPUs (AMD EPYC), summing to 98 s.", "r²SCAN+U relaxation, 7 runs (11 atoms, spin-polarised): from 5 s (75 k-points, 2 steps) to 75 s (256 k-points, 15 steps) on 16 vCPUs (AMD EPYC), summing to 2.5 min.", "r²SCAN+U single point with band energies, 3 runs (22 atoms, 144 k-points, spin-polarised): from 34 s (bands at 45 k-points) to 47 s (bands at 135 k-points) on 16 vCPUs (AMD EPYC), summing to 2.0 min.", "Together these used 4.3 vCPU-hours."]}}